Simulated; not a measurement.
{"formula": "FeMo3S4", "space_group": "P-1", "property": "Bader charges", "method": {"name": "r²SCAN, with Bader's analysis of the density", "program": "our DFT code", "known_error": "In our tests on over 100 crystals, our DFT code's and VASP's mean charges of an element differed by 0.01 e in the median, and by about 0.3 e at most, in perchlorates, where our DFT code's match a calculation with all the electrons."}, "notes": ["A Bader charge is not an oxidation state: in a salt it's usually smaller, and in an alloy it also counts how the atoms share the space.", "Our own script averages the atoms' charges, and gives any maximum of the density on a bond between two like atoms of a non-metal or metalloid to those atoms.", "The remaining notes are on the crystal's structure and ground state.", "r²SCAN's large moments can open a gap in a chalcogenide or pnictide of Fe, Co or Ni that is really a metal, as FeSe is, though a real gap may also be over twice as wide.", "r²SCAN can choose the wrong magnetic order, or give one to a crystal that really has none.", "r²SCAN puts the magnetic metals Cr, Fe and Co too low in energy beside many of their compounds, so this crystal's energy above the hull may be too high."], "values": {"mean_charges_e": {"Fe": 1.02, "Mo": 0.96, "S": -0.97}, "mean_basin_volumes_Å3": {"Fe": 12.0, "Mo": 13.2, "S": 21.1}}, "structure": {"cell": {"a": 6.486, "b": 6.517, "c": 6.527, "alpha": 98.12, "beta": 91.66, "gamma": 95.43}, "sites": [["Fe", "2i", -0.0119, 0.1486, 0.4102], ["Mo", "2i", 0.2256, 0.4107, 0.0476], ["Mo", "2i", 0.4163, 0.5376, 0.728], ["Mo", "2i", 0.4558, 0.7765, 0.0989], ["S", "2i", 0.1394, 0.7223, 0.8885], ["S", "2i", 0.2042, 0.187, 0.7122], ["S", "2i", 0.2658, 0.6397, 0.3819], ["S", "2i", 0.3608, 0.1401, 0.2262]], "relaxed_in": "r²SCAN", "starting_structure": "a measured one from the Crystallography Open Database"}, "ground_state": {"method": "r²SCAN", "program": "our DFT code", "energy_above_hull_meV_per_atom": 23, "magnetic_order": "antiferromagnetic"}, "run_times": {"this_property": ["Our DFT code, r²SCAN single point with Bader charges (32 atoms, 72 k-points, spin-polarised): 76 s on 16 vCPUs (AMD EPYC)."]}}